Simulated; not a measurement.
{"formula": "GaAlO3", "space_group": "R32", "property": "point defect", "of": {"defect": "Si on Al's site"}, "method": {"name": "r²SCAN supercell at one k-point, searched from several starting structures in PBEsol, corrected for its size, and set against HSE06's band edges, with the energies of the states that are stable or nearly so from a larger supercell of 190 atoms", "program": "VASP 6.6.1, with our DFT code for the band edges and the permittivity, and pydefect 0.10.1 for the correction", "known_error": "Twenty donors' levels were 0.15 eV from measured ones on average, but the seven deeper than 0.1 eV were 0.4 off and the worst 1.4; formation energies were 0.5 eV off for Schottky and Frenkel pairs, nearly all in halides, and a like calculation of neutral oxygen vacancies was 0.8 eV off; those tests had no larger supercell."}, "notes": ["Charges from +1 to −1 were calculated, in a supercell of 80 atoms whose images lie 9.8 Å apart. There, at one mean-value k-point, away from Γ, VASP relaxed eleven defect structures with PBEsol, and then, with r²SCAN, the best at each charge that the defect held. A relaxation stops, often at its first step in the second functional, once it is predicted to gain under 4 meV more in the first or 8 meV in the second, and that gain is counted. One that runs out of steps may have up to 50 meV left. The size correction (after Kumagai and Oba) uses a static permittivity of 10.7 to 14.9 by axis.", "The remaining notes are on the crystal's structure and ground state.", "The gap in r²SCAN is typically 20 to 30% too narrow, by our tests."], "caution": "Some of these results are doubtful; see the notes after them.", "values": {"host_band_gap_eV": 6.02, "stable_charges": [1, 0], "transition_levels": [{"charges": "+1/0", "above_valence_band_eV": 5.99, "below_conduction_band_eV": 0.03, "kind": "shallow donor"}], "formation_energy_with_fermi_level_at_valence_band_top_eV": {"+1": -2.66, "0": 3.33, "-1": 10.11}, "formation_energy_with_fermi_level_in_mid_gap_eV": 0.35, "growth_for_these_energies": {"favours_the_defect": "most", "chemical_potentials_from_elements_at_0_K_eV": {"Si": -2.4, "Al": -3.23}, "in_equilibrium_with": ["the phases into which the crystal would decompose, in its place", "solid Ga₂O₃ from the Materials Project", "solid GaO from our own calculations", "solid Al₂SiO₅ from the Materials Project"]}}, "structure": {"cell": {"a": 4.876, "c": 13.212}, "sites": [["Ga", "6c", 0, 0, 0.1043], ["Al", "6c", 0, 0, 0.3971], ["O", "9d", 0.3165, 0, 0], ["O", "9e", 0.7055, 0, 0.5]], "relaxed_in": "r²SCAN", "starting_structure": "an ordered model of a disordered alloy, made by putting other elements into a structure from the Materials Project or the Crystallography Open Database and relaxing it with the learned potential PET-OMat"}, "ground_state": {"method": "r²SCAN", "program": "our DFT code", "energy_above_hull_meV_per_atom": 20, "magnetic_order": "none"}, "notes_on_the_results": {"notes": ["Aligned by the mean electrostatic potential, HSE06's valence-band top lies 0.85 eV below r²SCAN's, and its conduction-band bottom 0.22 eV above r²SCAN's, whose gap is 4.96 eV with the supercell's settings. Unless it is said below, a deep level stays put while those edges move, so its depth changes by that edge's shift.", "With r²SCAN, VASP also relaxed the states that are stable or nearly so in a larger supercell, of 190 atoms whose images lie 13.0 Å apart, and corrected them likewise. That changed their energies by −0.03 eV at +1. The results include those changes, while the structures and any other state's energy are the first cell's. Counting from the valence-band top, the first cell alone gave (+1/0) shallow, about 0.032 eV from the conduction-band bottom by a hydrogen-like model.", "The level (+1/0) is shallow: no deeper state of its electron was found by a search that began in PBEsol, and a hydrogen-like model with a calculated band mass of 0.34 free-electron masses binds it by roughly 0.032 eV. No negative state was found to be stable in the gap (though the crossing (+1/−1) lies only 0.36 eV inside the conduction band).", "At a charge of +1, it has 6 O at 1.77 to 1.88 Å, where Al had 6 O at 1.87 to 1.98 Å.", "At a charge of −1 it or the atoms near it can rearrange, but the best such structure that was found misses being stable by 0.75 eV where it comes nearest: it has 3 O at 1.70 Å, where Al had 6 O at 1.87 to 1.98 Å (of which 3 O are now 3.19 Å away), and lies 1.4 Å off the site.", "These energies put the crystal 20 meV per atom above its competing phases of other formulas, which is within the functional's error, so it is taken as level with them, which narrows the chemical potentials' range or fixes them.", "At a charge of −1 the extra electrons spread widely from each of the search's usual starting structures that settled in PBEsol, whose conduction band lies too low. So four distorted starting structures were relaxed again at a k-point where that band lies 0.75 eV higher. The lowest structure that kept those electrons localised was relaxed in r²SCAN at the usual k-point, and kept them there too.", "O₂ is taken as no richer than at 1000 K and 1 bar, and all else is at 0 K. With the Fermi level less than 2.66 eV above the valence-band top its energy is below zero, so it would form until it had pushed the Fermi level back.", "Only the nearest neighbours are listed, so longer bonds may be left out. HSE06 often makes so wide a gap too narrow, by a few tenths of an eV or, in the widest, by over 2 eV, so levels may lie further from one edge or both than is given, and one just inside the true gap may be missed. The edges' error also passes into the formation energies of charged states, and of those with a shallow or localised carrier."]}, "run_times": {"this_property": ["Our DFT code, r²SCAN single point (10 atoms, 100 k-points): 5 s on 4 vCPUs (AMD EPYC).", "Our DFT code, HSE06 single point with band energies (10 atoms, 4×4×4 k-mesh, bands at 3 k-points): 18 s on 16 vCPUs (AMD EPYC).", "Our DFT code, r²SCAN single point with band energies (10 atoms, 6×6×6 k-mesh, bands at 4 k-points): 8 s on 4 vCPUs (AMD EPYC).", "Our DFT code, r²SCAN DFPT Γ-point phonons, permittivity and Born charges with their ground state (10 atoms, 100 k-points, further k-points of its own for the field's response): 11 s on 16 vCPUs (AMD EPYC).", "pydefect, finite-size charge corrections, 16 runs: 1 to 3 s each on 4 vCPUs (AMD EPYC), summing to 38 s.", "Its runs, timed or not, include those on the perfect crystal, and any on an element, but not those behind its hull of competing phases."]}}